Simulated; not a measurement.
{"formula": "La3Si6N11", "space_group": "P4bm", "property": "second-order optical susceptibility", "method": {"name": "r²SCAN perturbation theory to third order, for the electrons at low frequency with the ions held", "program": "The DFT code for the response for the crystal's structure, with our own scripts for the figures over directions", "known_error": "In our tests on 17 crystals with gaps over 1.5 eV in r²SCAN, a main entry was typically 15% from the one measured with infrared light and at worst 3 times it, in NaNO₂, and small entries were far rougher."}, "notes": ["The response has local fields but no excitons, and keeps r²SCAN's own gap, which is about 3.5 eV on its k-mesh, though a mesh can miss the band edges.", "d is half of χ⁽²⁾, in Voigt's notation with x, y and z along a, b and c. Symmetry, and Kleinman's at low frequency, gives the entries that aren't listed, and all change sign in the inverted crystal.", "A powder's d is Kurtz and Perry's root mean square over orientations, which ignores phase matching. The largest d is a size, without its sign.", "Miller's ratio is the powder's d over the cube of the mean linear susceptibility.", "The remaining notes are on the crystal's structure and ground state.", "The gap in r²SCAN is typically 20 to 30% too narrow, by our tests."], "structure": {"cell": {"a": 10.197, "c": 4.85}, "sites": [["La", "2a", 0, 0, 0], ["La", "4c", 0.181, 0.681, 0.0132], ["Si", "4c", 0.3833, 0.8833, 0.0442], ["Si", "8d", 0.0783, 0.2094, 0.5344], ["N", "2b", 0.5, 0, 0.0696], ["N", "4c", 0.3463, 0.8463, 0.6981], ["N", "8d", 0.0744, 0.233, 0.1817], ["N", "8d", 0.0799, 0.822, 0.6406]], "relaxed_in": "r²SCAN", "starting_structure": "a measured one from the Crystallography Open Database"}, "values": {"powder_d_pm_per_V": 3.71, "largest_d_with_pump_and_harmonic_polarised_alike_pm_per_V": 4.24, "light_polarised_for_that_d": "at θ = 57° from z, at any φ", "d_pm_per_V": {"d31": 3.95, "d33": -1.81}, "refractive_indices_for_light_polarised": {"across c": 2.291, "along c": 2.217}, "miller_ratio_pm_per_V": 0.052}, "ground_state": {"method": "r²SCAN", "program": "dft", "energy_above_hull_meV_per_atom": 0, "magnetic_order": "none"}, "notes_on_the_results": {"notes": ["The structure was relaxed with older ones."]}, "run_times": {"this_property": ["r²SCAN DFPT Raman tensors and χ⁽²⁾ with their ground state (40 atoms, 16 k-points, further k-points of its own for the field's response): 4.0 min on 16 vCPUs (Intel Xeon)."]}}